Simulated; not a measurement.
{"formula": "CsHoSiS4", "space_group": "P2_12_12_1", "property": "refractive index and optical absorption", "method": {"name": "r²SCAN+rVV10 by independent particles, moved to HSE06's gap, without excitons, local fields, phonons or spin–orbit coupling", "program": "our DFT code"}, "notes": ["The 4f electrons of Ho are held in the core, so every transition from or to them is missing, and the real crystal can absorb light below these onsets.", "The onsets share the error of HSE06's gap. In our tests on six semiconductors with 4f electrons in the core, HSE06's gap was narrower than the measured one, mostly an edge of absorption, by 0.35 eV on average and by up to 0.6.", "Coordinates of k are in the reciprocal axes of the conventional cell.", "The remaining notes are on the crystal's structure and ground state.", "Ho is calculated as trivalent, with its 4f electrons held in the core, so their moment and levels are left out. Its PAW file is pslibrary's, regenerated with an added f projector that was set by agreement with VASP.", "The gap in r²SCAN+rVV10 is usually too narrow, but the 4f levels that are left out, above all Pr's and Tb's, can really lie inside a wide gap, and make the real one narrower still."], "structure": {"cell": {"a": 6.283, "b": 6.644, "c": 17.547}, "sites": [["Cs", "4a", -0.0002, 0.0101, 0.0311], ["Ho", "4a", 0.2076, 0.5183, 0.7281], ["Si", "4a", 0.2099, 0.0202, 0.3328], ["S", "4a", 0.0564, 0.5154, 0.0952], ["S", "4a", 0.0648, 0.7469, 0.8533], ["S", "4a", 0.1029, 0.246, 0.8443], ["S", "4a", 0.1072, 0.0756, 0.2198]], "relaxed_in": "r²SCAN+rVV10", "starting_structure": "a measured one from the Crystallography Open Database"}, "values": {"refractive_index_at_long_wavelengths": 2.14, "electronic_permittivity": 4.58, "refractive_index_at_589_nm": 2.21, "refractive_index_at_589_nm_by_polarisation": {"along a": 2.25, "along b": 2.21, "along c": 2.18}, "birefringence_at_long_wavelengths": 0.063, "birefringence_at_589_nm": 0.076, "abbe_number": 22, "onset_of_direct_absorption_at_1_per_μm_eV": 4.2, "onset_above_band_gap_eV": 0.25, "onset_of_direct_absorption_at_10_per_μm_eV": 4.57, "direct_absorption_at_589_nm_per_μm": 0, "efficiency_of_an_ideal_solar_cell_0.5_μm_thick_by_direct_absorption_percent": 0.0}, "ground_state": {"method": "r²SCAN+rVV10", "program": "our DFT code", "energy_above_hull_meV_per_atom": 0, "magnetic_order_without_4f_moments": "none"}, "notes_on_the_results": {"notes": ["Every transition is moved up by 0.67 eV, which makes the least direct gap 3.98 eV, as in HSE06. The band gap in HSE06 is 3.95 eV, and without phonons nothing is absorbed between the two.", "The transition across r²SCAN+rVV10's least direct gap, at a point near k = (0.44, 0, 0), is weak: its Kane energy 2|p|²/m is 0.04 eV, as a mean over polarisations (0.01 along a, 0.09 along b and 0.01 along c). Several states lie at each end, and the Kane energy is summed over those at one end. The first transition at that point whose mean Kane energy is 1 eV or more lies 0.60 eV higher.", "Some polarisation reaches 1 per μm at 4.15 eV, and at 4.26 eV all of them do, a spread of 0.10 eV. By axis, it is first reached at 4.15 eV along a, 4.25 eV along b and 4.25 eV along c.", "Up to 11 eV, the mean ε₂, smoothed, has a peak of 7.9 at 8.0 eV.", "The remaining notes are on the crystal's structure and ground state.", "An estimate puts this formula's other structure higher. It rests on a stored DFT result in our DFT code's r²SCAN, shifted by a fit to the scale of our DFT code's r²SCAN+rVV10. Only the shift depends on a structure that a learned potential relaxed."], "on_the_method": {"known_error": "We have no test with 4f electrons held in the core, and in our tests on 54 other crystals with direct gaps over 1.2 eV, it missed the refractive index measured below the gap by 3% on average."}}, "run_times": {"this_property": ["Our DFT code, HSE06 single point with band energies (28 atoms, 8 k-points, bands at 6 k-points): 3.7 min on 32 vCPUs (AMD EPYC).", "Our DFT code, r²SCAN+rVV10 single point with independent-particle optics, 2 runs (28 atoms, 36 k-points): 38 s (1 k-point for the optics, 77 empty bands) and 8.2 min (152 empty bands) on 16 vCPUs (AMD EPYC).", "Together these used 4.4 vCPU-hours."]}}